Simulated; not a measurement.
{"formula": "NiPd2", "space_group": "C2/m", "property": "orbital make-up of the electronic states", "method": {"name": "r²SCAN, with Löwdin's projections of the states", "program": "our DFT code", "known_error": "In our tests on 61 crystals, our DFT code and VASP agreed within 0.05 eV on a centre and 1 point on a share nine times in ten, but another choice of orbitals often changes a share by 10 to 60% of itself, and typically moves a centre by 0.1 eV, or by 0.3 for an early metal's d and 0.7 for a metal's p."}, "notes": ["Our DFT code projects the states on free atoms' orbitals, made orthogonal by Löwdin's method, and our own script averages over energy, so counts and shares are approximate.", "A shell's centre is the mean energy of the middle 80% of its filled states, over all its element's atoms, and its marks are the means around their 10% and 90% points. Its count includes its share of the bonds, so a formally empty shell has one too.", "Energies are from the Fermi level, and states are counted down to −12 eV. A shell may have gaps between its marks, so its centre is a mean and needn't be a level. Weight in a distant band can pull a mark far out, and the centre too.", "Densities of states are of both spins, and are converged to about 5%, except beside narrow peaks and in dips. Those at the Fermi level are averaged over about 0.1 eV, so beside a steep edge they take in its tail.", "The rest of the states lies in shells that aren't named, such as most elements' outer s, or in no orbital, as between the atoms. Most metals' empty p shells aren't projected on, so their neighbours' counts and shares take in part of that weight.", "The remaining notes are on the crystal's structure and ground state.", "r²SCAN can give a metal moments that are too large, or that the real one lacks, and can choose the wrong order."], "caution": "The crystal's structure or ground state is in some doubt; see the notes after the results.", "structure": {"cell": {"a": 10.222, "b": 2.722, "c": 6.225, "beta": 106.81}, "sites": [["Ni", "4i", 0.1442, 0, 0.028], ["Pd", "4i", 0.195, 0, 0.6495], ["Pd", "4i", 0.4753, 0, 0.7199]], "relaxed_in": "r²SCAN", "starting_structure": "a calculated one from the Alexandria database"}, "values": {"filled_shells": {"Ni 3d": {"electrons_per_atom": 8.6, "centre_eV": -2.37, "lower_mark_eV": -4.4, "upper_mark_eV": -0.8}, "Pd 4d": {"electrons_per_atom": 9.3, "centre_eV": -2.81, "lower_mark_eV": -4.9, "upper_mark_eV": -0.8}}, "states_at_the_fermi_level_per_eV_per_atom": 0.66, "mean_states_per_eV_per_atom_in_ranges_from_the_fermi_level": {"−1.5 to 0 eV": 1.64, "−0.3 to 0 eV": 0.7, "0 to 0.3 eV": 0.76, "0 to 1.5 eV": 0.57}, "shares_at_the_fermi_level_percent": {"Pd 4d": 45, "Ni 3d": 39, "the rest": 16}, "states_at_the_fermi_level_per_eV_per_atom_of_its_element": {"Ni 3d": 0.77, "Pd 4d": 0.45}}, "ground_state": {"method": "r²SCAN", "program": "our DFT code", "energy_above_hull_meV_per_atom": 30, "magnetic_order": "ferromagnetic"}, "notes_on_the_results": {"notes": ["Within 1.5 eV of the Fermi level the density of states, per eV and atom and averaged over about 0.1 eV, is highest (2.14) at −0.85 eV. Within 1.5 eV of the Fermi level it is lowest (0.27) at the upper end of that range.", "The remaining notes are on the crystal's structure and ground state.", "Another structure of this formula, one from Alexandria in space group I4/mmm, lies 26 meV per atom below the crystal."]}, "run_times": {"this_property": ["Our DFT code, r²SCAN single point with density of states (6 atoms, 1,014 k-points, 6,875-point k-mesh for the density of states, spin-polarised): 2.0 min on 16 vCPUs (AMD EPYC)."]}}